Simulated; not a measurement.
{"subject": "Diffusion of one Zr adatom on bare MgO(100)", "series": ["Adatoms on bare MgO(100), in which the adatom changes", "Zr adatoms on bare faces of compounds and semiconductors, in which the substrate changes"], "substrate": "The cell has Mg₄₈O₄₈ and one adatom, in 11.87 × 11.87 Å at 90°, and is 19.7 Å high. The slab was cut from the bulk crystal, with 3 planes, of which the lowest is held. Its back is bare. Its lattice constants are r²SCAN+rVV10's. The clean slab was relaxed in each semilocal method, also from one random shake, which found nothing lower by over 0.02 eV.", "method": {"r²SCAN+rVV10": "Plane-wave PAW in the DFT code, with a cutoff of 570 eV (the middle of a smooth one), 2 × 2 k-points shifted off Γ, Gaussian smearing of 0.01 eV extrapolated to zero, and a dipole correction. Spin is collinear, with a free moment. Each site and saddle is converged to 0.03 eV/Å on DFT's own forces, and each saddle's DFT curvature along its path is negative or nearly zero, unless a doubt says otherwise. Forces had an SCF tolerance of 1e-6 eV an atom, which is looser than the default. Each energy had the default, and the program's search for lower electronic states.", "rev-vdW-DF2": "Converged in the same way in the same cell, with a cutoff of 510 eV. Its points began at r²SCAN+rVV10's, and it had no search of its own for other sites or paths.", "PBEsol": "Converged in the same way in the same cell, with a cutoff of 510 eV. Its points began at r²SCAN+rVV10's, and it had no search of its own for other sites or paths.", "HSE06+D3(BJ)": "Single points on r²SCAN+rVV10's structures, at 510 eV, with the search for lower electronic states. D3 has its published weights, under which its coefficients can jump along a path, so the barriers are HSE06's without it. Only each route's highest saddle was repeated.", "search": "The learned potential PET-MAD-S v1.6.0, corrected to this case's 19 r²SCAN+rVV10 points, proposed the structures. From 6 unlike places it found 1 site and traced 1 path between sites. Exchange with the surface's atoms isn't covered. Every energy here is DFT's, but which sites a saddle joins, and the stability of each point in other directions, rest on that corrected potential. One more round let routes stop at minima beneath the surface that lie above the lowest site, and gave no clearly lower route on the corrected potential.", "left_out": "The energies have no zero-point or thermal part, and no spin–orbit coupling. The cell is neutral, and the surface has no defects but those named."}, "known_errors": ["Against 87 measured barriers on flat faces, mostly of metals, r²SCAN+rVV10's median error is 26% (0.08 eV), more often too high than too low, which misses our mark of 20%. Between cases that share an adatom or a substrate and differ by over 0.1 eV, it has the right order in 169 of 186 pairs, with a mean error of 47% of the mean difference. The measurements have errors too, and those of different laboratories sometimes differ severalfold. Only 9 of them aren't on metals (Ge(001), Si(001), TiO2(110), graphene), and there the median error is 31% (0.09 eV), or 26% in PBEsol.", "Against 26 measured adsorption energies of metal atoms, nearly all on metals, r²SCAN+rVV10's median error is 26% (0.53 eV; always guessing the measured median gives 15%), and it binds too strongly in 21. That misses our mark of 10%.", "A harder search from other starts, begun on another potential, was made for 19 random cases of this sort (4 slower ones, on the less symmetric faces above all, had not ended, and may do worse). It changed 1 of 18 barriers by over 0.03 eV (+0.12 eV), and 3 more had a value in only one of the searches. Rearranged structures are only met by chance, and it met one over 0.1 eV below the usual search's lowest in 4 of those cases. In one its lowest site was 0.1 eV (3%) lower.", "Thicker or wider slabs of this sort weren't tried with an adatom."], "meanings": "An adsorption energy is from the clean slab and the free atom, and is negative where the atom binds. A barrier for hopping is the highest saddle on the lowest route that was found from the adatom's lowest site to a copy of it, less that site's energy. A structure counts as rearranged, and not as a site, if an atom of the slab has left its place, or if the adatom lies over 2 Å below where it would touch the slab from above (by covalent radii).", "doubts": ["Some of these results are doubtful; see the notes after them."], "energies_eV": {"barrier for hopping, in the easiest direction": {"r²SCAN+rVV10": 0.651, "rev-vdW-DF2": 0.657, "PBEsol": 0.7, "HSE06": 0.662}, "adsorption energy": {"r²SCAN+rVV10": -1.865, "rev-vdW-DF2": -2.059, "PBEsol": -2.246, "HSE06+D3(BJ)": -2.176}}, "agreement_between_methods": ["The barrier for hopping spans 0.049 eV among these 4 methods, or 7% of their mean size.", "The adsorption energy spans 0.381 eV among these 4 methods, or 18% of their mean size.", "They agree on the sign of each energy that more than one of them gives."], "rates_per_second": {"about": "At 25, 100, 250 and 400 °C, for crossing one copy of that saddle from the site that its barrier counts from, by transition-state theory with no tunnelling or recrossing. Every method takes r²SCAN+rVV10's prefactors, which treat the adatom alone, on a held slab, as a quantum harmonic oscillator. The prefactors haven't been checked against measurements, and an error of 0.1 eV in a barrier changes a rate 49-fold at 25 °C and 5.6-fold at 400 °C.", "hopping, in the easiest direction": {"prefactor": "2.2e12, 2.2e12, 2.2e12, 2.1e12 (from vibrations of 2.0, 2.0 and 7.2 THz at the site, and 3.3 and 4.3 THz across the saddle)", "r²SCAN+rVV10": "2.2e1, 3.5e3, 1.2e6, 2.9e7", "rev-vdW-DF2": "1.7e1, 2.9e3, 1.0e6, 2.6e7", "PBEsol": "3.2e0, 7.6e2, 3.9e5, 1.2e7", "HSE06": "1.4e1, 2.5e3, 9.0e5, 2.4e7", "fastest_over_slowest": "6.7, 4.6, 3, 2.3"}}, "routes_in_r²SCAN+rVV10": {"barrier for hopping, in the easiest direction": "Routes of this height span the whole plane. On the corrected potential one of them has 1 move, of 3.0 Å, and advances by (0.0, 3.0) Å."}, "sites_and_saddles_in_r²SCAN+rVV10": {"lowest site": {"nearest_neighbours_A": "1 O at 1.95", "height_over_the_clean_slab's_outermost_atom_A": 2.24, "most_displaced_atom_of_the_slab": "O, by 0.29 Å", "adatom's_Bader_charge_e": 0.0, "adatom's_Hirshfeld_moment_muB": 0.0, "highest_filled_and_lowest_empty_level_at_the_sampled_k_points_from_the_vacuum_eV": {"r²SCAN+rVV10": [-3.0, -1.6], "HSE06+D3(BJ)": [-3.21, -1.62]}, "atoms_around_the_adatom_A": "Zr 0.00 0.00 0.00; O 0.00 0.00 -1.95; Mg 1.57 -1.57 -2.22; Mg -1.57 -1.57 -2.22; Mg 1.57 1.57 -2.22; Mg -1.57 1.57 -2.22; O 2.98 0.00 -2.27; O 0.00 -2.98 -2.27; O 0.00 2.98 -2.27; O -2.98 0.00 -2.27"}, "saddle of the hop": {"energy_over_the_lowest_site_eV": 0.651, "nearest_neighbours_A": "2 O at 2.42, 2 Mg at 2.77", "height_over_the_clean_slab's_outermost_atom_A": 2.14, "most_displaced_atom_of_the_slab": "O, by 0.18 Å", "adatom's_Bader_charge_e": 0.08, "adatom's_Hirshfeld_moment_muB": 1.72, "cell's_moment_muB": 2.0, "highest_filled_and_lowest_empty_level_at_the_sampled_k_points_from_the_vacuum_eV": {"r²SCAN+rVV10": [-3.16, -1.95], "HSE06+D3(BJ)": [-3.23, -1.75]}, "adatom's_rough_share_of_the_motion_along_the_path": 0.91, "atoms_around_the_adatom_A": "Zr 0.00 0.00 0.00; O 1.40 0.00 -1.98; O -1.40 0.00 -1.98; Mg 0.00 1.64 -2.23; Mg -0.01 -1.64 -2.23; Mg 2.97 -1.50 -2.12; Mg -2.97 1.50 -2.12; Mg 2.97 1.51 -2.12; Mg -2.97 -1.51 -2.12; O 1.50 -3.00 -2.19; O -1.50 3.00 -2.19; O 1.50 3.00 -2.19; O -1.50 -3.00 -2.19"}}, "clean_surface": {"band_edges_on_a_Γ_centred_2x2_mesh_from_the_vacuum_eV": {"r²SCAN+rVV10": [-5.46, -1.36], "HSE06+D3(BJ)": [-6.11, -1.22]}, "the_same_at_the_k_points_of_the_adatom's_runs,_which_can_miss_the_edges": {"r²SCAN+rVV10": [-5.54, -1.15], "HSE06+D3(BJ)": [-6.19, -1.01]}}, "free_atom": {"moment_muB": {"r²SCAN+rVV10": 4.0, "rev-vdW-DF2": 2.0, "PBEsol": 4.0, "HSE06+D3(BJ)": 4.0}, "note": "Each is that method's lowest state, while the real atom has 2 unpaired electrons (by ASE's table)."}, "notes_on_the_results": {"doubts": ["In r²SCAN+rVV10 the spin differs between a site and its saddle. The barrier assumes that it changes freely, and a crossing of the two states elsewhere on the path could lie higher.", "The methods give the adatom unlike spins at its lowest site, with 0.0 μB in r²SCAN+rVV10, 1.7 μB in rev-vdW-DF2, 1.7 μB in PBEsol and 1.7 μB in HSE06+D3(BJ)."]}, "run_times": ["r²SCAN+rVV10 relaxation of a clean slab (96 atoms): 101 s on 16 vCPUs (AMD EPYC).", "search for sites and paths on the learned potential PET-MAD-S v1.6.0 (97 atoms): 67 s on 8 vCPUs (Intel Xeon).", "r²SCAN+rVV10 single points that steer the search in the DFT code, 4 runs (97 atoms): 14 to 32 s each on one H100.", "search for sites and paths on the learned potential PET-MAD-S v1.6.0, corrected to the DFT points so far, 4 runs (97 atoms): 71 to 195 s each on 8 vCPUs (AMD EPYC, Intel Xeon).", "r²SCAN+rVV10 points that settle a minimum, and its search for lower states, in the DFT code (97 atoms): 66 s on one H100.", "r²SCAN+rVV10 points that settle a saddle, and its search for lower states, in the DFT code (97 atoms): 100 s on one H100.", "r²SCAN+rVV10 single point of a clean slab, with the search for lower states, in the DFT code (96 atoms): 78 s on 16 vCPUs (AMD EPYC).", "r²SCAN+rVV10 states of a free atom in the DFT code (1 atoms): 752 s on 8 vCPUs (AMD EPYC).", "r²SCAN+rVV10 single point of a clean slab, for its band edges, in the DFT code (96 atoms): 11 s on one H200.", "r²SCAN+rVV10 single points for the adatom's vibrations in the DFT code, 2 runs (97 atoms): 33 to 57 s each on one H100.", "rev-vdW-DF2 relaxation of a clean slab, 2 runs (96 atoms): 23 to 86 s each on 16 vCPUs (AMD EPYC).", "rev-vdW-DF2 single point of a clean slab, with the search for lower states, in the DFT code (96 atoms): 56 s on 16 vCPUs (AMD EPYC).", "rev-vdW-DF2 states of a free atom in the DFT code (1 atoms): 83 s on 8 vCPUs (AMD EPYC).", "rev-vdW-DF2 points that settle a minimum, and its search for lower states, in the DFT code (97 atoms): 40 s on one H100.", "rev-vdW-DF2 points that settle a saddle, and its search for lower states, in the DFT code (97 atoms): 61 s on one H100.", "PBEsol relaxation of a clean slab, 2 runs (96 atoms): 11 to 59 s each on 16 vCPUs (AMD EPYC).", "PBEsol single point of a clean slab, with the search for lower states, in the DFT code (96 atoms): 64 s on 16 vCPUs (AMD EPYC).", "PBEsol states of a free atom in the DFT code (1 atoms): 55 s on 8 vCPUs (AMD EPYC).", "PBEsol points that settle a minimum, and its search for lower states, in the DFT code (97 atoms): 35 s on one H100.", "PBEsol points that settle a saddle, and its search for lower states, in the DFT code (97 atoms): 63 s on one H100.", "HSE06+D3(BJ) single point of a clean slab, with the search for lower states, in the DFT code (96 atoms): 37 s on one H200.", "HSE06+D3(BJ) states of a free atom in the DFT code (1 atoms): 553 s on 8 vCPUs (Intel Xeon).", "HSE06+D3(BJ) single point of a clean slab, for its band edges, in the DFT code (96 atoms): 11 s on one H200.", "HSE06+D3(BJ) single points, with the search for lower states, in the DFT code (97 atoms): 176 s on one H100."]}